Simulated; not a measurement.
{"step": "AlHBr2* → AlBr2* + H*", "face": "Al₃Sc(111)", "about": "Part of a network of reactions for the thermal atomic layer deposition of Al3Sc on itself. The slab was cut from the crystal at rev-vdW-DF2's lattice (a = 4.094 Å), and is 7.3 Å thick, with its lowest 50% of atoms held and Al and Sc outermost. In rev-vdW-DF2 it had the lowest surface energy of 9 endings of 5 low-index faces that aren't polar, each in its smallest cell, at chemical potentials midway between those of the film's equilibria with its two neighbouring solids. In rev-vdW-DF2's tests of this slab with Cl, CO and an adatom, a finer k-mesh than the energies' moved an energy of adsorption by up to 0.03 eV (2.3%), a wider cell (where the site was the same) by 0.04 eV (2.8%), and more held layers by 0.11 eV (7.6%), where the percentages are of those energies' mean size.", "method": "Plane-wave PAW DFT in our DFT code. rev-vdW-DF2 made the structures and vibrations, from starts that learned potentials proposed, and r²SCAN+rVV10, optB88-vdW and RPBE are single points on those structures. optB88-vdW is close kin to rev-vdW-DF2, so their agreement shows little, and RPBE has no dispersion, so it binds large fragments too weakly. A star marks what is adsorbed. Each fragment is alone in its cell on a clean face, where a film that grows is crowded and rough. Energies are electronic, with no zero-point energy unless they say so. The slab is Al48Sc16, with its lowest 32 atoms held, in a cell of 1.16 nm² by 25 Å, with a dipole correction. Its k-mesh is 2×2 shifted for structures and 3×3 shifted for energies, which are extrapolated from a Gaussian smearing of 0.2 eV. Each energy had a search for lower electronic states. rev-vdW-DF2's also tested for a magnet, and the other methods have spin only where it found one. Wavenumbers are with the slab held still, so by the reduced mass the stretch of a bond to one of its atoms is too low, by up to about half where that atom is much the lighter. Reactants and products are each at their lowest found, and apart, from runs that aren't among those timed here. Free molecules and solids were relaxed in rev-vdW-DF2 too, in cells and meshes of their own, and each method has one cutoff for them and the slab. Atoms count as bonded within 1.22 times the sum of their covalent radii plus 0.1 Å, and hollows of different stacking aren't told apart.", "search": "The learned potential PET-MAD began 18 scans and 40 guesses with the bonds half made, and refined the lowest, which it also tried at 24 other places. Another learned potential climbed from 32 copies of the lowest tops. DFT tried 4 of the lowest paths, and a lower one may exist. Moves between sites and conformers are taken to be faster than the step. One calculator jumped between all these structures, which is the likely cause of any warning on its trajectory's energy.", "known_errors": ["Against 15 barriers of small molecules on Ru, Rh, Ir and NiAl, derived from measurements (three are those of functionals that match molecular beams, one of them RPBE), the mean absolute error was 0.41 eV (46% of the mean size) in rev-vdW-DF2, 0.50 (55%) in r²SCAN+rVV10, 0.35 (39%) in optB88-vdW and 0.16 (18%) in RPBE. On average rev-vdW-DF2 put the 7 from the gas 0.56 eV (77%) too low, the 5 splittings on the surface 0.29 eV (31%) too low and the 3 recombinations 0.28 eV (22%) too high. In rev-vdW-DF2, 29 differences between them of over 0.2 eV (0.87 on average) were 58% off, and 86% had the right sign. So rev-vdW-DF2 missed our pass mark (0.2 eV and 25%, with differences under 50% off and 85% right in sign). RPBE met it. Trends between faces are barely tested. No measured case had a halogen, a precursor or a large ligand, or was on Mo or a silicide.", "In all 26 whole reactions that were checked against tabulated enthalpies (of metal halides, carbonyls and RuO₄), all four methods put the way from the gaseous precursor to the film too far uphill, by a mean 1.6 to 1.9 eV a molecule (47% to 57% of the mean size). Their spread doesn't show this error, and how it's shared among the steps is unknown.", "A random 162 steps were searched again on PET-MAD alone, about three times as hard and from another seed. In rev-vdW-DF2 its top was over 0.1 eV lower (about 14% of a typical barrier) in 24, and that much higher in 11. Only 10 of the lower ones were converged saddles that lead to the products, and those were at most 0.5 eV lower.", "As a test of the program alone, VASP made r²SCAN+rVV10 single points on the same structures for 1099 steps of smaller fragments without spin. Its barriers differed from our DFT code's by a mean 0.004 eV (0.6% of their mean size), and by at most 0.03."], "outcome": "The top is a saddle that was converged on DFT's forces, with a negative curvature along its mode. DFT relaxations from its two sides gave the structures before and after it. Those could stop at 0.05 eV/Å, so either may be a shelf and no true minimum.", "top_above_the_reactants_eV": {"rev-vdW-DF2": 0.17, "r²SCAN+rVV10": 0.07, "optB88-vdW": 0.18, "RPBE": -0.01, "range": "0.19 eV, 177% of their mean size (0.11 eV without RPBE)"}, "top_above_the_free_molecule_eV": {"rev-vdW-DF2": -1.75, "r²SCAN+rVV10": -1.92, "optB88-vdW": -1.74, "RPBE": -1.04, "range": "0.88 eV, 55% of their mean size (0.18 eV without RPBE)", "signs": "agree"}, "reaction_energy_eV": {"rev-vdW-DF2": -0.25, "r²SCAN+rVV10": -0.36, "optB88-vdW": -0.23, "RPBE": -0.41, "range": "0.18 eV, 58% of their mean size (0.13 eV without RPBE)", "signs": "agree"}, "rates": {"about": "By transition-state theory, at kT/h over the highest in free energy of the top and the two sides, with no tunnelling, diffusion or count of equivalent paths. Where two fragments meet, a constant is per site, and is to be multiplied by both coverages. The adsorbate's atoms vibrate harmonically on a rigid slab, with imaginary modes and those under 50 cm⁻¹ raised to that, which understates the entropy of what is loosely bound.", "°C": [200, 300, 400], "forward": {"rev-vdW-DF2_zero_point_change_to_the_top_eV": -0.04, "rev-vdW-DF2_prefactor_over_the_top_at_300_°C_per_s": "1.3e+12", "log10_rate_constant_per_s": {"rev-vdW-DF2": [10.7, 11.0, 11.2], "r²SCAN+rVV10": [11.8, 11.9, 11.9], "optB88-vdW": [10.5, 10.8, 11.0], "RPBE": [12.6, 12.5, 12.5], "range": [2.1, 1.7, 1.5], "range_without_RPBE": [1.3, 1.1, 0.9]}}, "backward": {"rev-vdW-DF2_zero_point_change_to_the_top_eV": -0.03, "rev-vdW-DF2_prefactor_over_the_top_at_300_°C_per_s": "3.1e+12", "log10_rate_constant_per_s": {"rev-vdW-DF2": [8.4, 9.1, 9.7], "r²SCAN+rVV10": [8.3, 9.0, 9.6], "optB88-vdW": [8.4, 9.1, 9.7], "RPBE": [8.6, 9.3, 9.8], "range": [0.3, 0.3, 0.2], "range_without_RPBE": [0.1, 0.1, 0.1]}}, "from_the_gas": {"about": "Of an ideal gas that is trapped at every collision, and then either leaves or takes this step, on 15 sites a nm².", "collisions_per_site_and_s_at_10_Pa": [5900.0, 5400.0, 4900.0], "log10_chance_per_collision": {"rev-vdW-DF2": [0.0, 0.0, 0.0], "r²SCAN+rVV10": [0.0, 0.0, 0.0], "optB88-vdW": [0.0, 0.0, 0.0], "RPBE": [0.0, 0.0, 0.0], "range": [0.0, 0.0, 0.0], "range_without_RPBE": [0.0, 0.0, 0.0]}}}, "in_rev-vdW-DF2": {"apart": {"AlHBr2*": "Al to 2 Al and 1 Sc; Br to 1 Al and 1 Sc; Br to 1 Sc", "AlBr2*": "Al to 2 Al and 1 Sc; Br to 1 Sc", "H*": "H to 2 Al and 1 Sc"}, "along_the_path": {"before": {"eV_against_the_top_on_the_structures_mesh": -0.03, "parting_Al1–H4_Å": 1.74, "bonded": "Al to 2 Al and 1 Sc; Br to 1 Sc; H to 1 Al"}, "top": {"eV_against_the_top_on_the_structures_mesh": 0.0, "parting_Al1–H4_Å": 1.9, "bonded": "Al to 2 Al and 1 Sc; Br to 1 Sc; H to 1 Al"}, "after": {"eV_against_the_top_on_the_structures_mesh": -0.22, "parting_Al1–H4_Å": 2.83, "bonded": "Al to 2 Al and 1 Sc; Br to 1 Sc; H to 2 Al and 1 Sc"}}, "at_the_top": {"bonds_to_the_slab_Å": {"Al1–Al(s)": [2.62, 2.72], "Al1–Sc(s)": [3.12], "Br2–Sc(s)": [2.81], "H4–Al(s)": [1.78]}, "own_bonds_Å": {"Al1–Br2": 2.43, "Al1–Br3": 2.29, "Al1–H4": 1.9}, "bader_charge_e": -1.12, "bader_charges_e": {"Al1": 1.26, "Br2": -0.76, "Br3": -0.76, "H4": -0.85}, "work_function_eV": {"clean": 4.43, "with_it": 4.9}, "d_band_centre_of_the_bonded_atoms_when_clean_eV": 1.95, "largest_move_of_a_slab_atom_Å": 0.22, "wavenumbers_cm-1": "26i 29 38 50 94 118 176 200 295 414 692 1200", "structure_Å": "Al1 0.00 0.00 2.02; Br2 1.79 -1.44 2.79; Br3 -0.93 1.04 3.84; H4 -1.57 -0.81 1.32; Sc(s) 2.05 -1.20 0.00; Al(s) -0.82 -1.33 -0.20; Al(s) 0.65 1.37 -0.11"}}, "notes": ["No barrier was sought between the gas and its adsorbed state."], "run_times": ["a search for a fragment's poses with the learned potential PET-MAD (68 atoms): 492 s on 16 vCPUs (AMD EPYC).", "a search for a step's saddles with the learned potential PET-MAD (68 atoms): 586 s on 16 vCPUs (AMD EPYC).", "rev-vdW-DF2 search for a saddle and its ends in our DFT code, with the learned potential PET-MAD choosing the steps, 2 runs (68 atoms): 126 to 636 s each on 16 vCPUs (AMD EPYC).", "rev-vdW-DF2 relaxation of a slab in our DFT code (64 atoms): 17 s on 16 vCPUs (AMD EPYC).", "rev-vdW-DF2 single point on a slab in our DFT code, with a search for lower electronic states, 3 runs (64 to 68 atoms): 14 to 145 s each on 16 vCPUs (AMD EPYC).", "r²SCAN+rVV10 single point on a slab in our DFT code, with a search for lower electronic states, 2 runs (64 to 68 atoms): 59 to 61 s each on 16 vCPUs (AMD EPYC).", "optB88-vdW single point on a slab in our DFT code, with a search for lower electronic states, 2 runs (64 to 68 atoms): 23 to 32 s each on 16 vCPUs (AMD EPYC).", "RPBE single point on a slab in our DFT code, with a search for lower electronic states, 2 runs (64 to 68 atoms): 12 to 16 s each on 16 vCPUs (AMD EPYC).", "searches for saddles and their ends with a learned potential, and not DFT (68 atoms): 18 s on one shared H100.", "rev-vdW-DF2 force constants of an adsorbate by finite differences in our DFT code (68 atoms): 151 s on 16 vCPUs (AMD EPYC)."]}